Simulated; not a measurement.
{"formula": "BaEu6H2Si3B6O26", "space_group": "P6mm", "property": "Mössbauer parameters", "of": {"nucleus": "151Eu"}, "method": {"name": "r²SCAN", "program": "dft", "known_error": "In our tests its isomer shifts missed 26 measured ones by 1.3 mm/s on average, of a range of 14."}, "notes": ["The parameters are for atoms at rest. Velocities are for the γ ray of 21.54 keV. The coupling is eQVzz, for the ground level's tabulated quadrupole moment Q of +903 mb (Stone, IAEA, INDC(NDS)-0833, 2021).", "The isomer shift is against EuF₃, from the density at the nucleus by a straight line that is fitted to the measured shifts of 26 sites. It spreads the shifts of Eu(II) about half as widely again as they are measured. For Eu(III) it has held only in oxides and a fluoride. Beside Cl and Br, r²SCAN left that ion partly divalent, and its shift 4 mm/s too low. We haven't compared this nucleus's calculated couplings with measured ones.", "Spin–orbit coupling is left out, which can move the gradients at and beside Eu. In our tests it moved some heavy elements' by next to nothing, and Bi's in Bi₂Se₃ by over half.", "The gradients are those of the magnetic state, whose order, uneven filling of the orbitals or slight distortion can give a site a gradient or an asymmetry that the structure's symmetry forbids.", "The line was fitted to shifts from −13.6 to +0.8 mm/s, so one outside that range may be further off.", "The remaining notes are on the crystal's structure and ground state.", "r²SCAN puts Eu's filled 4f levels too high, which narrows the gap of a compound of divalent Eu or closes it, and its volume can be 5% too small. It also binds trivalent Eu too weakly, by about 0.6 eV for each Eu atom beyond its usual error, in our test against measurement.", "Beside the open 4f shell of trivalent Ce, Eu or Yb, the gap in r²SCAN usually opens at the 4f levels, and was 4 to 8 times too narrow in our tests on five oxides.", "r²SCAN can choose the wrong magnetic order, or give one to a crystal that really has none."], "caution": "The crystal's structure or ground state is in some doubt; see the notes after the results.", "values": {"sites": {"Eu": {"isomer_shift_mm_per_s": 1.5, "quadrupole_coupling_mm_per_s": null}}}, "structure": {"cell": {"a": 10.789, "c": 4.747}, "sites": [["Ba", "1a", 0, 0, 0.0089], ["Eu", "6e", 0.2156, 0.7844, 0.0136], ["H", "2b", "1/3", "2/3", 0.4401], ["Si", "3c", 0.5, 0, 0.5693], ["B", "6d", 0.2501, 0, 0.4991], ["O", "2b", "1/3", "2/3", 0.2354], ["O", "6d", 0.2614, 0, 0.7959], ["O", "6d", 0.3797, 0, 0.3523], ["O", "6e", 0.1262, 0.8738, 0.378], ["O", "6e", 0.4281, 0.5719, 0.7596]], "relaxed_in": "r²SCAN", "starting_structure": "a measured one from the Crystallography Open Database"}, "ground_state": {"method": "r²SCAN", "program": "dft", "energy_above_hull_meV_per_atom": 0, "magnetic_order": "ferromagnetic", "kind_of_order_is_decided_in_this_method": false}, "notes_on_the_results": {"notes": ["At Eu the calculation gives a quadrupole coupling eQVzz of −20.53 mm/s, from Vzz = −16.3 at 49° to its shortest bond (to O) and η = 0.66, with Vzz in 10²¹ V/m².", "No quadrupole coupling is given as a value, since the f shell isn't half full, and this calculation can't be relied on for which of its orbitals are filled.", "No hyperfine field is given, since in our tests at Eu and Gd its contact part was 3 to 8 times the whole measured field.", "The remaining notes are on the crystal's structure and ground state.", "Its Eu has a moment of about 6 μB, which marks it as trivalent, or nearly so. The real trivalent ion has no moment in its ground state, since its orbital moment, which is left out here, cancels its spin. r²SCAN also puts its one empty majority-spin 4f level at or just above the Fermi level, which closes any real gap or makes it far too narrow.", "The magnetic order is undecided, since the lowest states are too close to rank with confidence.", "The gap depends on the order: in r²SCAN and on the same k-points, another state, with opposed spins and no net moment, has a gap that is 0.07 eV wider."]}, "run_times": {"this_property": ["r²SCAN single point with electric field gradients (44 atoms, 128 k-points, spin-polarised): 2.5 min on 16 vCPUs (AMD EPYC)."]}}